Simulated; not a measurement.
{"formula": "Gd2IrPb", "space_group": "P4/mmm", "property": "relaxed structure and formation energy", "method": {"name": "r²SCAN", "program": "dft", "known_error": "On alloys and other crystals with few anions or none in our tests, it missed measured formation enthalpies by 0.05 eV per atom and volumes by 1.5% on average. Its competing phases and elements may have used any of our builds. Put on one zero, their energies agreed within 0.13 meV per atom in nine of ten, but about one magnetic run in fifty ended in another state."}, "notes": ["A learned potential took the relaxation's first steps, and DFT finished it. No distortion of lower symmetry was looked for, except any that an order of spins or orbitals brings, so the crystal may be unstable against one.", "The values with spin–orbit coupling rest on a further run, with no atom moved and the spins started along c. All the others leave it out.", "The hull is built from a list of measured and predicted phases of these elements, in the same method. Most of those were relaxed by a learned potential and then loosely by DFT, which in a few left the potential's cell as it was.", "In our tests the cohesive energies of 22 transition metals missed by 0.4 eV per atom on average, and a compound carries its elements' errors in proportion.", "Without spin–orbit coupling, which lowers free atoms of Tl, Pb, Bi and Po, the cohesive energy is too high.", "The states at the Fermi level are averaged over about 0.1 eV.", "The formation energy is relative to ferromagnetic hcp Gd, fcc Ir and fcc Pb.", "Our list of phases has no other structure of this formula, so none was compared.", "r²SCAN can give a metal moments that are too large, or that the real one lacks, and can choose the wrong order."], "values": {"formation_energy_eV_per_atom": -0.705, "energy_above_hull_meV_per_atom": 59, "cohesive_energy_eV_per_atom": 5.2, "band_gap_eV": 0.0, "states_at_fermi_level_per_eV_per_atom": 0.47, "unenhanced_sommerfeld_coefficient_mJ_per_K2_per_mol_of_atoms": 1.1, "density_g_per_cm3": 12.06, "volume_Å3_per_atom": 24.57, "magnetic_order": "antiferromagnetic", "kind_of_order_is_decided_in_this_method": true, "net_moment_μB_per_formula_unit": 0.0, "formation_energy_with_spin_orbit_eV_per_atom": -0.705, "band_gap_with_spin_orbit_eV": 0.0, "states_at_fermi_level_with_spin_orbit_per_eV_per_atom": 0.52, "dimensions_of_bonding": 3, "is_polar": false, "nearest_neighbours_Å": {"Gd–Ir": 2.98, "Pb–Pb": 3.43}, "neighbours": {"Gd": "4 Ir at 2.98 Å, 5 Gd (4 at 3.43 and 1 at 3.46 Å) and 4 Pb at 3.44 Å", "Ir": "8 Gd at 2.98 Å and 4 Ir at 3.43 Å", "Pb": "4 Pb at 3.43 Å and 8 Gd at 3.44 Å"}, "lowest_mixture_of_other_formulas": [{"formula": "Gd5IrPb3", "space_group": "P6_3/mcm", "share_of_atoms": 0.75, "formation_energy_eV_per_atom": -0.743, "structure_is_by_analogy": true}, {"formula": "GdIr2", "space_group": "Fd-3m", "share_of_atoms": 0.25, "formation_energy_eV_per_atom": -0.828}], "energy_above_that_mixture_meV_per_atom": 59}, "structure": {"cell": {"a": 3.434, "c": 8.334}, "sites": [["Gd", "2g", 0, 0, 0.2075], ["Ir", "1c", 0.5, 0.5, 0], ["Pb", "1d", 0.5, 0.5, 0.5]], "relaxed_in": "r²SCAN", "before_relaxation": {"source": "a calculated one from the Alexandria database", "space_group": "P4/mmm", "cell": {"a": 3.497, "c": 8.234}, "sites": [["Gd", "2g", 0, 0, 0.203], ["Ir", "1c", 0.5, 0.5, 0], ["Pb", "1d", 0.5, 0.5, 0.5]]}}, "notes_on_the_results": {"notes": ["The relaxed crystal is itself among the listed phases, one from Alexandria."]}, "run_times": {"relaxation_and_ground_state": ["The learned potential PET-OMat, first guess at the structure, which DFT may not use (4 atoms): 9 s on 4 vCPUs (AMD EPYC).", "r²SCAN single point (4 atoms, 100 k-points, spin-polarised): 18 s on 4 vCPUs (Intel Xeon).", "r²SCAN relaxation (4 atoms, 384 k-points, spin-polarised, 4 steps): 14 s on 4 vCPUs (Intel Xeon).", "r²SCAN relaxation, 8 runs (spin-polarised): from 18 s (8 atoms, 192 k-points, 6 steps) to 85 s (4 atoms, 2,250 k-points, 6 steps) on 16 vCPUs, summing to 5.3 min.", "r²SCAN single point, 15 runs (spin-polarised, light settings): from 9 s (4 atoms, 300 k-points) to 38 s (8 atoms, 150 k-points) on 4 vCPUs (Intel Xeon), summing to 5.0 min.", "r²SCAN single point, 3 runs (8 atoms, spin-polarised): from 14 s (192 k-points, light settings) to 37 s (1,152 k-points) on 16 vCPUs, summing to 71 s.", "r²SCAN single point with band energies (8 atoms, 1,152 k-points, bands at 126 k-points, spin-polarised): 12 s on 16 vCPUs (AMD EPYC).", "r²SCAN single point with density of states (8 atoms, 98 k-points, 784-point k-mesh for the density of states, spin-polarised): 19 s on 16 vCPUs (Intel Xeon).", "r²SCAN+SOC single point with density of states (8 atoms, 98 k-points, 784-point k-mesh for the density of states): 37 s on 16 vCPUs (Intel Xeon).", "Together these used 2.4 vCPU-hours."]}}